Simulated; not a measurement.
{"formula": "Ba2Au4Ge3As", "space_group": "P-4m2", "property": "relaxed structure and formation energy", "method": {"name": "r²SCAN", "program": "our DFT code", "known_error": "On alloys and other crystals with few anions or none in our tests, it missed measured formation enthalpies by 0.05 eV per atom and volumes by 1.5% on average. Its competing phases and elements may have used any of our builds. Put on one zero, their energies agreed within 0.13 meV per atom in nine of ten, but about one magnetic run in fifty ended in another state."}, "notes": ["A learned potential took the relaxation's first steps, and DFT finished it. No distortion of lower symmetry was looked for, except any that an order of spins or orbitals brings, so the crystal may be unstable against one.", "The values with spin–orbit coupling rest on a further run, with no atom moved. All the others leave it out. In our tests on six compounds, our DFT code and VASP differed by 0.01 eV per atom on average in the coupling's effect on the formation energy.", "The hull is built from a list of measured and predicted phases of these elements, in the same method. Most of those were relaxed by a learned potential and then loosely by DFT, which in a few left the potential's cell as it was.", "In our tests the cohesive energies of 22 transition metals missed by 0.4 eV per atom on average, and a compound carries its elements' errors in proportion.", "The states at the Fermi level are averaged over about 0.1 eV.", "A label such as Au1 counts that element's sites, in the structure's order.", "Our list of phases has no other structure of this formula, so none was compared."], "values": {"formation_energy_eV_per_atom": -0.545, "energy_above_hull_meV_per_atom": 71, "cohesive_energy_eV_per_atom": 3.77, "band_gap_eV": 0.0, "states_at_fermi_level_per_eV_per_atom": 0.44, "unenhanced_sommerfeld_coefficient_mJ_per_K2_per_mol_of_atoms": 1.05, "density_g_per_cm3": 9.82, "volume_Å3_per_atom": 22.91, "magnetic_order": "none", "formation_energy_with_spin_orbit_eV_per_atom": -0.559, "band_gap_with_spin_orbit_eV": 0.0, "states_at_fermi_level_with_spin_orbit_per_eV_per_atom": 0.45, "dimensions_of_bonding": 3, "is_polar": false, "nearest_neighbours_Å": {"Au–Ge": 2.62, "Au–As": 2.68, "Ba–Ge": 3.51}, "neighbours": {"Ba": "6 Ge (2 at 3.51 and 4 at 3.56 Å), 2 As at 3.51 Å and 8 Au (4 at 3.52 and 4 at 3.55 Å) [1 more Ge at 3.93 Å]", "Au1 and Au2": "4 Ge at 2.68 Å, 4 Au at 3.31 Å and 4 Ba at 3.52 Å", "Au3": "3 Ge (1 at 2.62 and 2 at 2.68 Å), 2 As at 2.68 Å and 4 Ba at 3.55 Å", "Ge1": "4 Au at 2.68 Å and 4 Ba at 3.51 Å", "Ge2": "5 Au (1 at 2.62 and 4 at 2.68 Å) and 4 Ba at 3.56 Å [1 more Ba at 3.93 Å]", "As": "4 Au at 2.68 Å and 4 Ba at 3.51 Å"}, "lowest_mixture_of_other_formulas": [{"formula": "BaAu3Ge", "space_group": "P4/nmm", "share_of_atoms": 0.5, "formation_energy_eV_per_atom": -0.582, "structure_is_by_analogy": true}, {"formula": "BaAuAs", "space_group": "P6_3/mmc", "share_of_atoms": 0.3, "formation_energy_eV_per_atom": -1.085, "structure_is_from": "the Materials Project"}, {"formula": "Ge", "share_of_atoms": 0.2}], "energy_above_that_mixture_meV_per_atom": 71}, "structure": {"cell": {"a": 4.676, "c": 10.477}, "sites": [["Ba", "2g", 0, 0.5, 0.2505], ["Au", "1a", 0, 0, 0], ["Au", "1b", 0.5, 0.5, 0], ["Au", "2g", 0, 0.5, 0.6249], ["Ge", "1c", 0.5, 0.5, 0.5], ["Ge", "2g", 0, 0.5, 0.875], ["As", "1d", 0, 0, 0.5]], "relaxed_in": "r²SCAN", "before_relaxation": {"source": "a calculated one from the Alexandria database", "space_group": "P-4m2", "cell": {"a": 4.738, "c": 10.531}, "sites": [["Ba", "2g", 0, 0.5, 0.25], ["Au", "1a", 0, 0, 0], ["Au", "1b", 0.5, 0.5, 0], ["Au", "2g", 0, 0.5, 0.6239], ["Ge", "1c", 0.5, 0.5, 0.5], ["Ge", "2g", 0, 0.5, 0.8755], ["As", "1d", 0, 0, 0.5]]}}, "notes_on_the_results": {"notes": ["The formation energy is relative to bcc Ba, fcc Au, diamond Ge and black As (not its usual form).", "No lower state came from starting with parallel or opposed spins."]}, "run_times": {"relaxation_and_ground_state": ["The learned potential PET-MAD, first guess at the structure, which DFT may not use (10 atoms): 14 s on 4 vCPUs (AMD EPYC).", "Our DFT code, r²SCAN single point, 8 runs (10 atoms): from 11 s (144 k-points, light settings) to 32 s (144 k-points, spin-polarised, light settings) on 4 vCPUs (Intel Xeon), summing to 2.7 min.", "Our DFT code, r²SCAN single point, 3 runs (20 atoms, 72 k-points, spin-polarised, light settings): 15 to 21 s each on 16 vCPUs (AMD EPYC), summing to 56 s.", "Our DFT code, r²SCAN relaxation (10 atoms, 192 k-points, 4 steps): 7 s on 16 vCPUs (AMD EPYC).", "Our DFT code, r²SCAN single point with band energies (10 atoms, 196 k-points, bands at 121 k-points): 13 s on 16 vCPUs (AMD EPYC).", "Our DFT code, r²SCAN single point with density of states (10 atoms, 72 k-points, 576-point k-mesh for the density of states): 32 s on 4 vCPUs (Intel Xeon).", "Our DFT code, r²SCAN+SOC single point with density of states (10 atoms, 72 k-points, 576-point k-mesh for the density of states): 25 s on 16 vCPUs (AMD EPYC).", "Together these used 41 vCPU-minutes."]}}